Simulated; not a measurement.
{"formula": "C3H4N3ORbS3", "space_group": "P-1", "property": "orbital make-up of the electronic states", "method": {"name": "r²SCAN+rVV10, with Löwdin's projections of the states", "program": "our DFT code", "known_error": "In our tests on 61 crystals, our DFT code and VASP agreed within 0.05 eV on a centre and 1 point on a share nine times in ten, but another choice of orbitals often changes a share by 10 to 60% of itself, and typically moves a centre by 0.1 eV, or by 0.3 for an early metal's d and 0.7 for a metal's p."}, "notes": ["Our DFT code projects the states on free atoms' orbitals, made orthogonal by Löwdin's method, and our own script averages over energy, so counts and shares are approximate.", "A shell's centre is the mean energy of the middle 80% of its filled states, over all its element's atoms, and its marks are the means around their 10% and 90% points. Its count includes its share of the bonds, so a formally empty shell has one too.", "Energies are from the valence-band top, and states are counted down to −12 eV, or −17 for Rb 4p. A shell may have gaps between its marks, so its centre is a mean and needn't be a level. Weight in a distant band can pull a mark far out, and the centre too.", "The shares of the highest filled and the lowest empty state are means over any states that are degenerate with them. Those within 0.3 eV can differ, since a flatter band nearby can outweigh that state.", "The rest of the states lies in shells that aren't named, such as most elements' outer s, or in no orbital, as between the atoms. Most metals' empty p shells aren't projected on, so their neighbours' counts and shares take in part of that weight.", "These states are calculated without spin–orbit coupling, which would split Rb 4p.", "The remaining notes are on the crystal's structure and ground state.", "The gap in r²SCAN+rVV10 is typically 20 to 30% too narrow, by our tests."], "caution": "Some of these results are doubtful; see the notes after them.", "structure": {"cell": {"a": 7.169, "b": 10.489, "c": 11.592, "alpha": 76.45, "beta": 81.18, "gamma": 89.8}, "sites": [["Rb", "2i", 0.2042, 0.3758, 0.4188], ["Rb", "2i", 0.2426, 0.5739, 0.0521], ["C", "2i", 0.0825, 0.2368, 0.0999], ["C", "2i", 0.1889, 0.0326, 0.0598], ["C", "2i", 0.2258, 0.0204, 0.5231], ["C", "2i", 0.2698, 0.2394, 0.9187], ["C", "2i", 0.3253, 0.8141, 0.4823], ["C", "2i", 0.4055, 0.0209, 0.34], ["O", "2i", 0.0252, 0.604, 0.303], ["O", "2i", 0.4788, 0.4, 0.1836], ["N", "2i", 0.0874, 0.1027, 0.1301], ["N", "2i", 0.1719, 0.305, 0.9931], ["N", "2i", 0.2394, 0.886, 0.5562], ["N", "2i", 0.2787, 0.1053, 0.9533], ["N", "2i", 0.3127, 0.0873, 0.4153], ["N", "2i", 0.4057, 0.8854, 0.3732], ["H", "2i", 0.017, 0.051, 0.2127], ["H", "2i", 0.0628, 0.6951, 0.2923], ["H", "2i", 0.0994, 0.3911, 0.7215], ["H", "2i", 0.1756, 0.8357, 0.6405], ["H", "2i", 0.3538, 0.0553, 0.8955], ["H", "2i", 0.426, 0.5584, 0.7851], ["H", "2i", 0.4767, 0.8349, 0.3146], ["H", "2i", 0.5002, 0.3053, 0.2035], ["S", "2i", 0.0408, 0.6866, 0.8011], ["S", "2i", 0.1032, 0.0946, 0.6236], ["S", "2i", 0.2041, 0.8705, 0.102], ["S", "2i", 0.3309, 0.6501, 0.5237], ["S", "2i", 0.3858, 0.3167, 0.7818], ["S", "2i", 0.4714, 0.9046, 0.7948]], "relaxed_in": "r²SCAN+rVV10", "starting_structure": "a measured one from the Crystallography Open Database"}, "values": {"filled_shells": {"Rb 4p": {"electrons_per_atom": 6.0, "centre_eV": -9.57, "lower_mark_eV": -9.8, "upper_mark_eV": -9.4}, "C 2p": {"electrons_per_atom": 2.1, "centre_eV": -6.59, "lower_mark_eV": -10.7, "upper_mark_eV": -3.5}, "O 2p": {"electrons_per_atom": 5.0, "centre_eV": -4.61, "lower_mark_eV": -8.1, "upper_mark_eV": -2.4}, "N 2p": {"electrons_per_atom": 3.6, "centre_eV": -5.94, "lower_mark_eV": -10.5, "upper_mark_eV": -1.1}, "H 1s": {"electrons_per_atom": 0.4, "centre_eV": -8.03, "lower_mark_eV": -10.6, "upper_mark_eV": -4.1}, "S 3p": {"electrons_per_atom": 4.4, "centre_eV": -1.59, "lower_mark_eV": -5.2, "upper_mark_eV": -0.3}}, "shares_within_0.3_eV_of_the_valence_band_top_percent": {"S 3p": 85, "N 2p": 10, "C 2p": 1, "O 2p": 1, "H 1s": 1, "the rest": 2}, "shares_within_0.3_eV_of_the_conduction_band_bottom_percent": {"C 2p": 52, "S 3p": 22, "N 2p": 18, "H 1s": 1, "the rest": 8}, "shares_of_the_highest_filled_state_percent": {"S 3p": 79, "N 2p": 19, "C 2p": 1, "the rest": 1}, "shares_of_the_lowest_empty_state_percent": {"C 2p": 53, "S 3p": 22, "N 2p": 17, "H 1s": 1, "the rest": 8}}, "ground_state": {"method": "r²SCAN+rVV10", "program": "our DFT code", "energy_above_hull_meV_per_atom": 77, "magnetic_order": "none"}, "notes_on_the_results": {"notes": ["What a shell has below the lowest energy that is counted, as in the 2s bands of N, O and F, is left out, so its count can be short. That limit may run through a band here, so the marks and centres of C 2p, N 2p and H 1s may depend on it.", "The highest energy at which Rb 4p holds most of the states is −9.34 eV, and the next band begins 1.15 eV above that."]}, "run_times": {"this_property": ["Our DFT code, r²SCAN+rVV10 single point with density of states (60 atoms, 36 k-points, 240-point k-mesh for the density of states): 3.5 min on 16 vCPUs (AMD EPYC)."]}}